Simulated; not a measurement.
{"fragment": "CH3C", "formula": "C2H3", "face": "tetragonal MoSi₂(112)", "about": "Part of a network of reactions for the thermal atomic layer deposition of MoSi2 on itself. The slab was cut from the crystal at rev-vdW-DF2's lattice (a = 3.215, c = 7.867 Å), and is 8.3 Å thick, with its lowest 57% of atoms held and Si outermost. In rev-vdW-DF2 it had the lowest surface energy of 19 endings of 9 low-index faces that aren't polar, each in its smallest cell, at chemical potentials midway between those of the film's equilibria with its two neighbouring solids. In rev-vdW-DF2's tests of this slab with Cl, CO and an adatom, a finer k-mesh than the energies' moved an energy of adsorption by up to 0.02 eV (1.8%), a wider cell (where the site was the same) by 0.03 eV (2.3%), and more held layers by 0.09 eV (7.4%), where the percentages are of those energies' mean size. Its outer atoms shift off their symmetric places, in patterns that lie within 0.02 eV a cell of one another. The film is taken to be this form of the crystal, though it may grow in another, or be amorphous.", "method": "Plane-wave PAW DFT. rev-vdW-DF2 made the structures and vibrations, from starts that learned potentials proposed, and r²SCAN+rVV10, optB88-vdW and RPBE are single points on those structures. optB88-vdW is close kin to rev-vdW-DF2, so their agreement shows little, and RPBE has no dispersion, so it binds large fragments too weakly. A star marks what is adsorbed. Each fragment is alone in its cell on a clean face, where a film that grows is crowded and rough. Energies are electronic, with no zero-point energy unless they say so. The slab is Mo24Si60, with its lowest 48 atoms held, in a cell of 1.24 nm² by 25 Å, with a dipole correction. Its k-mesh is 2×2 shifted for structures and 3×3 for energies, which are extrapolated from a Gaussian smearing of 0.2 eV. Each energy had a search for lower electronic states. rev-vdW-DF2's also tested for a magnet, and the other methods have spin only where it found one. Free molecules and solids were relaxed in rev-vdW-DF2 too, in cells and meshes of their own, and each method has one cutoff for them and the slab. Atoms count as bonded within 1.22 times the sum of their covalent radii plus 0.1 Å, and hollows of different stacking aren't told apart. Wavenumbers are with the slab held still, so by the reduced mass the stretch of a bond to one of its atoms is too low, by up to about half where that atom is much the lighter.", "search": "The learned potential PET-MAD relaxed 40 starts, which were made by docking it at random sites. It then tried 16 changes to the lowest. Another learned potential relaxed 96 more starts. DFT relaxed 2 of the proposed structures.", "known_errors": ["Against 9 binding energies of H, O and small molecules on Ru, Rh and Ir, derived from measurements, the mean absolute error was 0.33 eV (29% of the mean size) in rev-vdW-DF2, 0.49 (43%) in r²SCAN+rVV10, 0.33 (29%) in optB88-vdW and 0.29 (25%) in RPBE. In rev-vdW-DF2, all of them were too strong. RPBE's error is mostly that of NH₃ and two alkanes, which it binds too weakly or not at all. In rev-vdW-DF2, 7 differences between them of over 0.2 eV (0.61 on average) were 25% off, and 100% had the right sign. So rev-vdW-DF2 missed our pass mark (0.2 eV and 25%, with differences under 50% off and 85% right in sign). Trends between faces are barely tested. No measured case had a halogen, a precursor or a large ligand, or was on Mo or a compound.", "A random 75 early fragments were searched again, about three times as hard and from another seed. In rev-vdW-DF2 that found a state over 0.1 eV lower (3% of a mean formation energy) in 6 of them, by at most 0.8 eV. The larger ones among them had had about 50 to 65 starts on PET-MAD, where later ones have 112."], "formation_energy_eV": {"reaction": "2 CH4(g) → CH3C* + 2.5 H2(g)", "rev-vdW-DF2": 1.38, "r²SCAN+rVV10": 1.54, "optB88-vdW": 1.35, "RPBE": 2.04, "range": "0.69 eV, 44% of their mean size (0.19 eV without RPBE)", "signs": "agree"}, "in_rev-vdW-DF2": {"bonded": "C to 1 Mo and 2 Si", "bonds_to_the_slab_Å": {"C1–Si(s)": [1.83, 1.85], "C1–Mo(s)": [2.33]}, "own_bonds_Å": {"C1–C2": 1.52, "C2–H3": 1.1, "C2–H4": 1.1, "C2–H5": 1.1}, "bader_charge_e": -1.59, "bader_charges_e": {"C1": -1.66, "C2": 0.05, "H3": 0.01, "H4": -0.0, "H5": 0.0}, "work_function_eV": {"clean": 4.58, "with_it": 4.39}, "d_band_centre_of_the_bonded_atoms_when_clean_eV": -0.28, "largest_move_of_a_slab_atom_Å": 0.53, "wavenumbers_cm-1": "136 170 221 342 400 651 991 1035 1071 1348 1426 1427 2906 2964 2977", "poses_and_their_eV_above_it_on_the_structures_mesh": [["C to 1 Mo and 2 Si", 0.0], ["C to 1 Mo and 2 Si", 0.94]], "structure_Å": "C1 0.00 0.00 0.66; C2 -0.45 -0.30 2.08; H3 -0.26 0.56 2.74; H4 -1.53 -0.53 2.13; H5 0.09 -1.17 2.49; Mo(s) -0.06 -1.49 -1.14; Si(s) -1.03 1.00 -0.47; Si(s) 1.77 0.05 0.10"}, "run_times": ["a search for a fragment's poses with the learned potential PET-MAD (89 atoms): 157 s on 16 vCPUs (AMD EPYC).", "relaxations with a learned potential, and not DFT (89 atoms): 17 s on one shared H100.", "rev-vdW-DF2 relaxation of a slab, 3 runs (84 to 89 atoms): 23 to 95 s each on 16 vCPUs (AMD EPYC).", "rev-vdW-DF2 single point on a slab, with a search for lower electronic states, 3 runs (84 to 89 atoms): 16 to 267 s each on 16 vCPUs (AMD EPYC).", "r²SCAN+rVV10 single point on a slab, with a search for lower electronic states, 2 runs (84 to 89 atoms): 92 to 145 s each on 16 vCPUs (AMD EPYC).", "optB88-vdW single point on a slab, with a search for lower electronic states, 2 runs (84 to 89 atoms): 29 to 82 s each on 16 vCPUs (AMD EPYC).", "RPBE single point on a slab, with a search for lower electronic states, 2 runs (84 to 89 atoms): 40 to 41 s each on 16 vCPUs (AMD EPYC).", "rev-vdW-DF2 force constants of an adsorbate by finite differences in the DFT code (89 atoms): 463 s on 16 vCPUs (AMD EPYC)."]}